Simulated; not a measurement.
{"formula": "Au3Sn4", "space_group": "C2/m", "property": "relaxed structure and formation energy", "method": {"name": "r²SCAN", "program": "dft", "known_error": "On alloys and other crystals with few anions or none in our tests, it missed measured formation enthalpies by 0.05 eV per atom and volumes by 1.5% on average. Its competing phases and elements may have used one too. Put on one zero, their energies agreed within 0.13 meV per atom in nine of ten, but about one magnetic run in fifty ended in another state."}, "notes": ["A learned potential took the relaxation's first steps, and DFT finished it. No distortion of lower symmetry was looked for, except any that an order of spins or orbitals brings, so the crystal may be unstable against one.", "The values with spin–orbit coupling rest on a further run, with no atom moved. All the others leave it out.", "The hull is built from a list of measured and predicted phases of these elements, in the same method. Most of those were relaxed by a learned potential and then loosely by DFT, which in a few left the potential's cell as it was.", "In our tests the cohesive energies of 22 transition metals missed by 0.4 eV per atom on average, and a compound carries its elements' errors in proportion.", "The states at the Fermi level are averaged over about 0.1 eV.", "A label such as Au1 counts that element's sites, in the structure's order.", "The formation energy is relative to fcc Au and grey Sn.", "r²SCAN puts grey tin, the reference for Sn, about 0.1 eV per atom too far below white tin, the metal (against the real difference in Mehl et al., arXiv:2010.07168). So a metal's formation energy can be about 0.1 eV too high for each Sn atom, as our fit to measured intermetallics also finds, with a wide scatter. That changes its energy above the hull only where elemental Sn is a competing phase."], "values": {"formation_energy_eV_per_atom": -0.097, "energy_above_hull_meV_per_atom": 23, "cohesive_energy_eV_per_atom": 3.43, "band_gap_eV": 0.0, "states_at_fermi_level_per_eV_per_atom": 0.34, "unenhanced_sommerfeld_coefficient_mJ_per_K2_per_mol_of_atoms": 0.81, "density_g_per_cm3": 10.54, "volume_Å3_per_atom": 23.98, "magnetic_order": "none", "formation_energy_with_spin_orbit_eV_per_atom": -0.105, "band_gap_with_spin_orbit_eV": 0.0, "states_at_fermi_level_with_spin_orbit_per_eV_per_atom": 0.34, "dimensions_of_bonding": 3, "is_polar": false, "nearest_neighbours_Å": {"Au–Sn": 2.77, "Au–Au": 2.82}, "neighbours": {"Au1": "2 Au at 2.82 Å and 6 Sn (2 at 2.91 and 4 at 2.92 Å)", "Au2": "7 Sn at 2.77 to 3.08 Å and 1 Au at 2.82 Å", "Sn1": "4 Au (3 at 2.77 and 1 at 2.86 Å) and 6 Sn (3 at 3.30, 1 at 3.55 and 2 at 3.59 Å)", "Sn2": "6 Au at 2.91 to 3.08 Å and 6 Sn at 3.55 to 3.65 Å"}, "lowest_mixture_of_other_formulas": [{"formula": "Au2Sn3", "space_group": "Pnma", "share_of_atoms": 0.714, "formation_energy_eV_per_atom": -0.115, "structure_is_from": "our own calculations"}, {"formula": "AuSn", "space_group": "P6_3/mmc", "share_of_atoms": 0.286, "formation_energy_eV_per_atom": -0.13, "structure_is_from": "the Materials Project"}], "energy_above_that_mixture_meV_per_atom": 23}, "structure": {"cell": {"a": 7.883, "b": 4.553, "c": 9.738, "beta": 106.13}, "sites": [["Au", "2a", 0, 0, 0], ["Au", "4i", 0.0986, 0, 0.301], ["Sn", "4i", 0.2031, 0, 0.6064], ["Sn", "4i", 0.3783, 0, 0.1345]], "relaxed_in": "r²SCAN", "before_relaxation": {"source": "a calculated one from the Alexandria database", "space_group": "C2/m", "cell": {"a": 8.005, "b": 4.597, "c": 9.85, "beta": 106.67}, "sites": [["Au", "2a", 0, 0, 0], ["Au", "4i", 0.0985, 0, 0.3016], ["Sn", "4i", 0.2027, 0, 0.6073], ["Sn", "4i", 0.3786, 0, 0.1327]]}}, "notes_on_the_results": {"notes": ["The crystal's structure is within 0.1 Å of space group R-3m.", "No lower state came from starting with parallel spins."]}, "run_times": {"relaxation_and_ground_state": ["The learned potential PET-MAD, first guess at the structure, which DFT may not use (7 atoms): 13 s on 4 vCPUs (AMD EPYC).", "r²SCAN single point, 4 runs (7 atoms): from 9 s (192 k-points, light settings) to 16 s (192 k-points, spin-polarised, light settings) on 4 vCPUs (AMD EPYC), summing to 52 s.", "r²SCAN relaxation, 2 runs (7 atoms): 10 s (240 k-points, 8 steps) and 17 s (540 k-points, 6 steps) on 16 vCPUs.", "r²SCAN single point with band energies (7 atoms, 288 k-points, bands at 346 k-points): 13 s on 16 vCPUs (Intel Xeon).", "r²SCAN single point with density of states (7 atoms, 120 k-points, 960-point k-mesh for the density of states): 8 s on 16 vCPUs (AMD EPYC).", "r²SCAN+SOC single point with density of states (7 atoms, 120 k-points, 960-point k-mesh for the density of states): 30 s on 16 vCPUs (AMD EPYC).", "Together these used 25 vCPU-minutes."]}}